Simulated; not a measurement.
{"formula": "NaAgMn2Br6", "space_group": "R3", "property": "effective masses", "method": {"name": "r²SCAN+U+rVV10 without spin–orbit coupling or phonons, as the bare bands' conductivity masses, averaged over each edge's carriers at 300 K", "program": "The DFT code and BoltzTraP2 26.3.1"}, "notes": ["A carrier's mass is the harmonic mean over directions.", "The distance to the next band is the least at one k-point, among the states within 0.1 eV of the edge.", "A density-of-states mass is that of one band with both spins which would hold as many carriers.", "The moments are held in their order, which a real crystal may have lost at 300 K. Another order, even of nearly the same energy, can halve or double a heavy mass.", "These masses can depend strongly on the U, and with the same U two codes differed by a quarter in one of our tests. Real carriers in such a crystal may hop as small polarons, which are left out.", "Coordinates of k are in the reciprocal axes of the conventional cell.", "The remaining notes are on the crystal's structure and ground state.", "In our tests on five chlorides and bromides, the gap in r²SCAN with a U was up to 1.5 eV too narrow.", "r²SCAN+U+rVV10 can choose the wrong magnetic order, or give one to a crystal that really has none."], "caution": "Some of these results are doubtful; see the notes after them.", "values": {"electron_mass_mₑ": 0.3, "electron_masses_by_direction_mₑ": {"in the ab plane": 0.3, "along c": 0.32}, "electron_density_of_states_mass_mₑ": 0.23, "effective_density_of_conduction_states_at_300_K_per_cm3": 2.8e+18, "conduction_bottom_at": "Γ", "distance_to_the_next_conduction_band_of_its_spin_eV": 0.56, "distance_to_the_conduction_bottom_of_the_other_spin_eV": 0.03, "hole_mass_mₑ": 3.0, "hole_masses_by_direction_mₑ": {"in the ab plane": 3.1, "along c": 2.8}, "hole_density_of_states_mass_mₑ": 2.8, "effective_density_of_valence_states_at_300_K_per_cm3": 1.2e+20, "valence_top_at": "near k = (0, 0, 0.54)", "distance_to_the_next_valence_band_of_its_spin_eV": 0.0, "distance_to_the_valence_top_of_the_other_spin_eV": 0.04}, "structure": {"cell": {"a": 7.002, "c": 18.548}, "sites": [["Na", "3a", 0, 0, 0], ["Ag", "3a", 0, 0, 0.4924], ["Mn", "3a", 0, 0, 0.1985], ["Mn", "3a", 0, 0, 0.696], ["Br", "9b", 0.0386, 0.339, 0.775], ["Br", "9b", 0.043, 0.7013, 0.2737]], "relaxed_in": "r²SCAN+U+rVV10 (U = 1.7 eV on Mn)", "starting_structure": "a calculated one from the Alexandria database"}, "ground_state": {"method": "r²SCAN+U+rVV10", "program": "dft", "energy_above_hull_meV_per_atom": 44, "magnetic_order": "ferrimagnetic"}, "notes_on_the_results": {"notes": ["The remaining notes are on the crystal's structure and ground state.", "Its opposed Mn moments are equal, as in an antiferromagnet, and it counts as ferrimagnetic only because no symmetry relates their sites."], "on_the_method": {"known_error": "We have no test on magnets or on bands as narrow as its holes', whose masses depend strongly on the functional and the U, and whose real carriers often hop as small polarons."}}, "run_times": {"this_property": ["r²SCAN+U+rVV10 single point with band energies, 7 runs (10 atoms, 162 k-points, spin-polarised): from 10 s (bands at 1 k-point) to 92 s (bands at 320 k-points) on 16 vCPUs (Intel Xeon), summing to 5.2 min.", "BoltzTraP2, band interpolation and Boltzmann transport (10 atoms, 6 bands, 415 irreducible k-points): 20 s on 4 vCPUs (AMD EPYC).", "Together these used 85 vCPU-minutes."]}}